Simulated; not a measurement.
{"step": "the O vacancy + H₂ → 2 H on its cations", "site": "a vacancy of O", "place": "0.1 Å into the amorphous Hf₀.₅Zr₀.₅O₂ from interface 2, the first interface of SiO₂ with Hf₀.₅Zr₀.₅O₂", "stack": "Hf₀.₅Zr₀.₅O₂/SiO₂ on Si(001)", "series": ["the reactions of one O vacancy (at O249, a vacancy of O) in a stack of Hf₀.₅Zr₀.₅O₂/SiO₂ on Si(001), by the reagent", "the O vacancy + H₂ → 2 H on its cations, at the vacancy that O249 leaves in a stack of HfO₂/SiO₂ on Si(001), and in stacks of the same bonding, by the high-κ layer's share of Zr"], "model": "The clean cell has 289 atoms and is 10.9 × 10.9 Å in the plane. It repeats 16 Å of Si, 6 Å of amorphous SiO₂, 10 Å of amorphous Hf₀.₅Zr₀.₅O₂ and 6 Å of amorphous SiO₂, with no vacuum. The cell is a periodic stack of 16 Å of Si(001), at its own r²SCAN lattice in the plane, and 10 Å of amorphous Hf₀.₅Zr₀.₅O₂, of about 7.5 g/cm³, with 6 Å of amorphous SiO₂ between them on each side. The channel's two faces have 24 Si–O and 4 Si–H bonds, and 2 Si–Si between their own atoms. The film has just enough oxygen to close every shell. The learned potentials NEP89 and PET-MAD melted the film and cooled it over about 160 ps, with restraints that kept the faces' chosen bonds, the layers and a small dipole, and kept it from crystallising. It was chosen from several such quenches for a clean gap and a weak field in the channel, in r²SCAN, as HfO₂/SiO₂ on Si(001), whose elements were then changed. r²SCAN made and undid 12 defects in it, to let it settle, and relaxed its atoms and its period. A real interface has many local structures, and this is only one model.", "method": "Plane-wave PAW DFT in our DFT code, with waves that fade out about a cutoff of 510 eV and end at 561, the one k-point (¼, ¼, ¼) and 0.01 eV of Gaussian smearing. A model of springs sketched routes for this step, with its possible partners and the sides from which they meet. A learned potential followed those, and proposed 2 routes. The meta-GGA r²SCAN took a single point at each one's top, and relaxed the ends of the lowest 1, with all atoms free in a fixed lattice. It ran a climbing-image nudged elastic band of five inner images on 1 of them. The screened hybrid HSE06 then relaxed that route's ends and band again. The values in the double range-separated hybrid HISS are single points on HSE06's structures. The values in r²SCAN+rVV10 and the GGA RPBE are single points on r²SCAN's structures. The periodic images of each stage's fitted dipole are removed by this study's own model of layered dielectrics. Every functional's start, top and end were solved with a search for lower electronic states. This is one step at one site of one model, and another mechanism can be lower. The energies have no vibrations, tunnelling or temperature.", "known_errors": "Against 10 measured activation energies of H₂'s reaction with dangling bonds and of the H's loss, with zero-point terms, HSE06 was 0.35 eV off on average (16% of their size). That missed our marks, but beat predicting no change between like cases. The others' mean misses were: HISS 0.36 eV (17%), r²SCAN 0.39 eV (18%). At the Si and Ge of a channel, its barriers counted from H₂ in the gas were on average 0.33 eV too low (21%), and its energies to free an H atom 0.48 eV too high (18%). Some of the measured barriers count from H₂ dissolved in the oxide, which could move that first error by 0.1 eV (6%) either way. Those are all in Si, SiGe, SiC or SiO₂, and no other material's, passivant's or step's energy was checked. In 162 cases drawn at random, a wider search from another seed found a top over 0.1 eV lower in r²SCAN for 11, by up to 1.05 eV (65% of its barrier). In 124 cases, VASP's r²SCAN barrier on the same structures differed by 0.01 eV on average (0.9%). A site alone was relaxed once from the clean stack's structure, with no search for lower forms. ", "notes": ["In HSE06 the program warned that an end may lie above its minimum, which would make the barrier from it too low."], "conventions": "The reaction energy is the end's less the start's. Each is this route's own local minimum, with the reactants or the products side by side, and their lowest form can lie well under it. Atoms keep their numbers in the clean stack, but for added ones and the site's own H, which follow those, and z runs across the layers. Each near atom is given in one periodic image, so a bond may cross the cell's edge. An IAO charge is an atom's charge in our DFT code's intrinsic atomic orbitals.", "bonds_in_HSE06": {"broken": ["Hf239–O286", "Zr245–H290", "H290–H291"], "formed": ["O190–Zr230", "Zr230–H291", "Zr260–H291", "Si269–H290"]}, "barrier_eV": {"HSE06": 0.21, "HISS": 0.27}, "reverse_barrier_eV": {"HSE06": 1.98, "HISS": 2.27}, "reaction_energy_eV": {"HSE06": -1.77, "HISS": -2.0}, "agreement_of_the_functionals": {"spread_of_the_barrier": "0.14 eV, or 67% of HSE06's barrier", "all_give_the_reaction_energy_one_sign": true}, "paths": {"HSE06": {"distance_along_it_angstrom": [0.0, 0.42, 1.51, 2.48, 3.86, 5.71, 7.56], "uncorrected_energy_eV": [0.0, 0.02, -0.03, 0.02, 0.21, -1.57, -1.77], "lengths_angstrom": {"O190–Zr230": [3.03, 3.06, 3.07, 3.06, 2.96, 2.7, 2.41], "Zr230–H290": [2.88, 3.0, 3.43, 3.04, 2.36, 2.39, 3.29], "Zr230–H291": [3.63, 3.74, 3.96, 3.78, 2.98, 2.09, 2.04], "Hf239–O286": [2.5, 2.48, 2.47, 2.48, 2.55, 2.61, 3.22], "Zr245–H290": [2.24, 2.33, 2.25, 2.28, 2.53, 3.87, 3.99], "Zr260–H291": [2.82, 2.74, 3.06, 2.85, 2.8, 2.56, 2.19], "Si269–H290": [2.27, 2.29, 2.83, 2.36, 1.88, 1.48, 1.47], "H290–H291": [0.77, 0.77, 0.79, 0.77, 0.89, 1.92, 1.99]}}}, "rates": {"about": "Estimates as (kT/h) exp(−barrier/kT), with any zero-point term above, and with no entropy or tunnelling. They are for atoms that already lie as at that end, so the supply of a reactant isn't in them. A barrier under 0.15 eV has none, nor has a path with no top between its ends, or an end that is held or that lies over a dip. The isotope ratio is from the harmonic partition functions of the modes above. An error of 0.1 eV is a factor of 18 at 125 °C, and of 6 at 400 °C.", "forward at 125 °C": {"log10_per_second": {"HISS": 10.3}, "rate_over_that_with_D_for_every_moving_H": 2.1}, "forward at 400 °C": {"log10_per_second": {"HISS": 11.6}, "rate_over_that_with_D_for_every_moving_H": 1.9}, "reverse at 125 °C": {"log10_per_second": {"HSE06": -11.4, "HISS": -15.1}, "spread_in_decades": 9.6, "rate_over_that_with_D_for_every_moving_H": 1.7}, "reverse at 400 °C": {"log10_per_second": {"HSE06": -1.3, "HISS": -3.4}, "spread_in_decades": 5.7, "rate_over_that_with_D_for_every_moving_H": 1.5}}, "electrons_in_HSE06": {"gap of Si, eV": 1.13, "start": {"iao_charges": {"H290": -0.06, "H291": 0.1, "Si269": 1.12, "Zr230": 1.39, "Zr260": 1.63}, "localised orbitals over the valence edge of Si": [{"eV": -0.99, "spin": "both", "filling": 1.0, "largest_shares": {"Si269": 0.32, "Zr230": 0.14, "H290": 0.09, "O252": 0.07}}]}, "top": {"iao_charges": {"H290": -0.02, "H291": -0.12, "Si269": 1.25, "Zr230": 1.45, "Zr260": 1.65}, "localised orbitals over the valence edge of Si": [{"eV": -0.97, "spin": "both", "filling": 1.0, "largest_shares": {"Si269": 0.2, "H290": 0.16, "H291": 0.16, "Zr230": 0.07}}]}, "end": {"iao_charges": {"H290": -0.23, "H291": -0.29, "Si269": 1.56, "Zr230": 1.5, "Zr260": 1.62}, "localised orbitals over the valence edge of Si": [{"eV": -2.97, "spin": "both", "filling": 1.0, "largest_shares": {"H291": 0.15, "O218": 0.14, "O261": 0.13, "H290": 0.08}}]}}, "ends_in_HSE06": {"start": [{"atom": "H290", "bonds_angstrom": {"H291": 0.771, "Zr245": 2.239}, "bond_angles_degrees": [85.7]}, {"atom": "H291", "bonds_angstrom": {"H290": 0.771}}, {"atom": "Si269", "bonds_angstrom": {"O163": 1.594, "O242": 1.661, "O252": 1.748}, "bond_angles_degrees": [97.3, 111.2, 115.6]}, {"atom": "Zr230", "bonds_angstrom": {"O265": 2.028, "O130": 2.058, "O277": 2.088, "O139": 2.232, "O158": 2.232, "O252": 2.371}}, {"atom": "Zr260", "bonds_angstrom": {"O221": 1.927, "O190": 2.021, "O259": 2.027, "O183": 2.091, "O158": 2.204}}], "end": [{"atom": "H290", "bonds_angstrom": {"Si269": 1.469, "Zr260": 2.332}, "bond_angles_degrees": [147.5]}, {"atom": "H291", "bonds_angstrom": {"Zr230": 2.039, "Zr245": 2.135, "Zr260": 2.192}, "bond_angles_degrees": [98.5, 99.0, 102.5]}, {"atom": "Si269", "bonds_angstrom": {"H290": 1.469, "O163": 1.571, "O242": 1.626, "O252": 1.656}, "bond_angles_degrees": [99.3, 102.7, 110.8, 111.8, 112.6, 119.8]}, {"atom": "Zr230", "bonds_angstrom": {"O130": 2.018, "O265": 2.036, "H291": 2.039, "O277": 2.165, "O252": 2.249, "O139": 2.307, "O158": 2.33, "O190": 2.409}}, {"atom": "Zr260", "bonds_angstrom": {"O221": 1.923, "O183": 1.99, "O259": 2.067, "O190": 2.094, "H291": 2.192, "H290": 2.332, "O158": 2.347}}]}, "near_atoms_in_HSE06_angstrom": {"start": {"H291": [0.58, -0.18, -0.31], "H290": [-0.19, -0.16, -0.32], "Zr245": [-0.07, -0.8, 1.82], "O264": [1.95, 0.98, -0.78], "O183": [0.7, -2.33, 0.26], "O284": [0.96, 1.03, 1.81], "O163": [-0.34, 1.97, -1.07], "Si269": [-1.54, 1.1, -1.63], "Zr216": [1.01, 2.45, 0.26], "O158": [-1.66, -1.79, 0.87], "O265": [-1.78, 0.66, 1.85], "Zr260": [-0.89, -2.45, -1.09], "Zr230": [-2.98, -0.06, 0.38], "O221": [0.12, -1.9, -2.63], "Si135": [3.38, 0.43, -0.5], "O252": [-2.84, 1.97, -0.85], "O190": [-2.74, -2.12, -1.83], "O242": [-1.57, 1.11, -3.29], "O143": [3.57, -1.0, -1.2], "O139": [-4.24, 0.0, -1.46], "O130": [-4.05, -1.73, 0.91], "O259": [-0.56, -4.45, -1.17], "Si217": [-0.05, -2.16, -4.21], "O277": [-4.68, 0.85, 1.19], "Si175": [-0.78, 0.83, -4.7], "Si282": [-4.19, -1.48, -2.14], "O129": [-0.51, -0.76, -4.89], "O142": [-3.8, -0.53, 3.43], "O262": [-1.42, 4.23, -2.55], "Hf255": [5.41, -0.86, 2.09], "Hf239": [3.59, 5.1, -0.19], "O286": [-5.28, 3.63, -0.34]}, "top, those over 0.1 Å from the start": {"H291": [0.0, 0.0, 0.0], "H290": [-0.75, -0.01, -0.48], "O183": [0.77, -2.17, 0.22], "O163": [-0.26, 2.03, -1.24], "Si269": [-1.51, 1.18, -1.73]}, "end, those over 0.1 Å from the start": {"H291": [-0.94, -0.3, -0.09], "H290": [-0.71, -0.18, -2.06], "Zr245": [-0.16, -0.76, 1.85], "O183": [0.81, -1.95, 0.25], "O163": [-0.21, 2.16, -1.27], "Si269": [-1.19, 1.21, -2.05], "O158": [-1.65, -2.07, 1.11], "O265": [-1.91, 0.57, 1.91], "Zr260": [-0.69, -2.26, -1.02], "Zr230": [-2.93, -0.27, 0.36], "O221": [0.21, -2.2, -2.72], "O252": [-2.59, 1.34, -1.17], "O190": [-2.68, -1.81, -1.48], "O242": [-1.43, 1.42, -3.64], "O139": [-4.51, -0.15, -1.31], "O130": [-4.06, -1.82, 1.0], "O259": [-0.5, -4.32, -0.95], "Si217": [-0.02, -2.26, -4.31], "Si175": [-0.62, 0.83, -4.92], "Si282": [-4.21, -1.55, -2.0], "O142": [-3.88, -0.52, 3.51], "O262": [-1.43, 4.4, -2.34], "Hf239": [3.42, 5.17, -0.11], "O286": [-4.84, 3.32, -0.27]}}, "run_times": ["r²SCAN relaxation in our DFT code (289 atoms): 153 s on 16 vCPUs (AMD EPYC).", "r²SCAN single point with a search for lower states in our DFT code, 5 runs (288 to 290 atoms): 189 to 544 s each on 32 vCPUs (AMD EPYC, Intel Xeon).", "sketches of the reaction's routes from a model of springs: 4 s on 2 vCPUs (AMD EPYC).", "searches for saddles and their ends with a learned potential, and not DFT (290 atoms): 71 s on one shared H100.", "r²SCAN single point in our DFT code, 2 runs (290 atoms): 132 to 142 s each on 16 vCPUs (Intel Xeon).", "r²SCAN relaxation of a reaction's end in our DFT code, 3 runs (288 to 290 atoms): 181 to 696 s each on 16 vCPUs (AMD EPYC, Intel Xeon).", "r²SCAN elastic band in our DFT code (290 atoms): 2,450 s on 32 vCPUs (Intel Xeon).", "HSE06 relaxation in our DFT code (289 atoms): 484 s on 32 vCPUs (AMD EPYC).", "HSE06 single point with a search for lower states in our DFT code (289 atoms): 1,316 s on 32 vCPUs (AMD EPYC).", "HSE06 relaxation of a reaction's end in our DFT code, 3 runs (288 to 290 atoms): 25 to 29 s each on one H100.", "HSE06 elastic band in our DFT code (290 atoms): 255 s on one H100.", "HSE06 single point with a search for lower states in our DFT code, 4 runs (288 to 290 atoms): 69 to 76 s each on one H100.", "HISS single point with a search for lower states in our DFT code, 4 runs (288 to 290 atoms): 92 to 123 s each on one H100.", "HISS single point with a search for lower states in our DFT code (289 atoms): 1,552 s on 32 vCPUs (AMD EPYC).", "RPBE single point with a search for lower states in our DFT code, 4 runs (288 to 290 atoms): 95 to 170 s each on 32 vCPUs (AMD EPYC, AMD EPYC 9755, Intel Xeon).", "RPBE single point with a search for lower states in our DFT code (289 atoms): 13 s on one H100.", "r²SCAN+rVV10 single point with a search for lower states in our DFT code, 4 runs (288 to 290 atoms): 224 to 965 s each on 32 vCPUs (Intel Xeon).", "r²SCAN+rVV10 single point with a search for lower states in our DFT code (289 atoms): 19 s on one H100.", "r²SCAN displacements of hydrogen in our DFT code, 3 runs (290 atoms): 727 to 951 s each on 16 vCPUs (AMD EPYC, Intel Xeon)."]}